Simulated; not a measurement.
{"step": "Mo(CH3NCH2)(N(CH3)2)3* → Mo(N(CH3)2)3* + CH3NCH2*", "face": "Mo(111)", "about": "Part of a network of reactions for the thermal atomic layer deposition of Mo on itself. The slab was cut from the crystal at rev-vdW-DF2's lattice (a = 3.149 Å), and is 9.7 Å thick, with its lowest 50% of atoms held. In rev-vdW-DF2 its surface energy is 8% above that of the lowest face that was tried, (110). In rev-vdW-DF2's tests of this slab with Cl, CO and an adatom, a finer k-mesh than the energies' moved an energy of adsorption by up to 0.03 eV (1.5%), a wider cell (where the site was the same) by 0.010 eV (0.6%), and more held layers by 0.06 eV (3.7%), where the percentages are of those energies' mean size.", "method": "Plane-wave PAW DFT in our DFT code. rev-vdW-DF2 made the structures and vibrations, from starts that learned potentials proposed, and r²SCAN+rVV10, optB88-vdW and RPBE are single points on those structures. optB88-vdW is close kin to rev-vdW-DF2, so their agreement shows little, and RPBE has no dispersion, so it binds large fragments too weakly. A star marks what is adsorbed. Each fragment is alone in its cell on a clean face, where a film that grows is crowded and rough. Energies are electronic, with no zero-point energy unless they say so. The slab is Mo108, with its lowest 54 atoms held, in a cell of 1.55 nm² by 27.5 Å, with a dipole correction. Its k-mesh is 2×2 shifted for structures and 2×2 shifted for energies, which are extrapolated from a Gaussian smearing of 0.2 eV. Each energy had a search for lower electronic states. rev-vdW-DF2's also tested for a magnet, and the other methods have spin only where it found one. Wavenumbers are with the slab held still, so by the reduced mass the stretch of a bond to one of its atoms is too low, by up to about half where that atom is much the lighter. Reactants and products are each at their lowest found, and apart, from runs that aren't among those timed here. Atoms count as bonded within 1.22 times the sum of their covalent radii plus 0.1 Å, and hollows of different stacking aren't told apart.", "search": "The learned potential PET-MAD began 18 scans and 40 guesses with the bonds half made, and refined the lowest, which it also tried at 24 other places. Another learned potential climbed from 32 copies of the lowest tops. DFT tried 4 of the lowest paths, and a lower one may exist. Moves between sites and conformers are taken to be faster than the step. One calculator jumped between all these structures, which is the likely cause of any warning on its trajectory's energy.", "known_errors": ["Against 15 barriers of small molecules on Ru, Rh, Ir and NiAl, derived from measurements (three are those of functionals that match molecular beams, one of them RPBE), the mean absolute error was 0.41 eV (46% of the mean size) in rev-vdW-DF2, 0.50 (55%) in r²SCAN+rVV10, 0.35 (39%) in optB88-vdW and 0.16 (18%) in RPBE. On average rev-vdW-DF2 put the 7 from the gas 0.56 eV (77%) too low, the 5 splittings on the surface 0.29 eV (31%) too low and the 3 recombinations 0.28 eV (22%) too high. In rev-vdW-DF2, 29 differences between them of over 0.2 eV (0.87 on average) were 58% off, and 86% had the right sign. So rev-vdW-DF2 missed our pass mark (0.2 eV and 25%, with differences under 50% off and 85% right in sign). RPBE met it. Trends between faces are barely tested. No measured case had a halogen, a precursor or a large ligand, or was on Mo or a silicide.", "In all 26 whole reactions that were checked against tabulated enthalpies (of metal halides, carbonyls and RuO₄), all four methods put the way from the gaseous precursor to the film too far uphill, by a mean 1.6 to 1.9 eV a molecule (47% to 57% of the mean size). Their spread doesn't show this error, and how it's shared among the steps is unknown.", "A random 162 steps were searched again on PET-MAD alone, about three times as hard and from another seed. In rev-vdW-DF2 its top was over 0.1 eV lower (about 14% of a typical barrier) in 24, and that much higher in 11. Only 10 of the lower ones were converged saddles that lead to the products, and those were at most 0.5 eV lower.", "As a test of the program alone, VASP made r²SCAN+rVV10 single points on the same structures for 1099 steps of smaller fragments without spin. Its barriers differed from our DFT code's by a mean 0.004 eV (0.6% of their mean size), and by at most 0.03."], "outcome": "The top is a saddle that was converged on DFT's forces, with a negative curvature along its mode. DFT relaxations from its two sides gave the structures before and after it. Those could stop at 0.05 eV/Å, so either may be a shelf and no true minimum.", "top_above_the_reactants_eV": {"rev-vdW-DF2": 0.05, "r²SCAN+rVV10": 0.07, "optB88-vdW": 0.02, "RPBE": -0.04, "range": "0.11 eV, of values near zero (0.05 eV without RPBE)"}, "reaction_energy_eV": {"rev-vdW-DF2": -2.35, "r²SCAN+rVV10": -2.39, "optB88-vdW": -2.38, "RPBE": -2.8, "range": "0.45 eV, 18% of their mean size (0.04 eV without RPBE)", "signs": "agree"}, "rates": {"about": "By transition-state theory, at kT/h over the highest in free energy of the top and the two sides, with no tunnelling, diffusion or count of equivalent paths. Where two fragments meet, a constant is per site, and is to be multiplied by both coverages. The adsorbate's atoms vibrate harmonically on a rigid slab, with imaginary modes and those under 50 cm⁻¹ raised to that, which understates the entropy of what is loosely bound.", "°C": [200, 300, 400], "forward": {"rev-vdW-DF2_zero_point_change_to_the_top_eV": -0.01, "rev-vdW-DF2_prefactor_over_the_top_at_300_°C_per_s": "7.0e+12", "log10_rate_constant_per_s": {"rev-vdW-DF2": [12.4, 12.5, 12.5], "r²SCAN+rVV10": [12.1, 12.3, 12.4], "optB88-vdW": [12.7, 12.8, 12.8], "RPBE": [13.0, 13.1, 13.1], "range": [0.9, 0.8, 0.7], "range_without_RPBE": [0.6, 0.5, 0.4]}}, "backward": {"rev-vdW-DF2_zero_point_change_to_the_top_eV": -0.02, "rev-vdW-DF2_prefactor_over_the_top_at_300_°C_per_s": "5.1e+11", "log10_rate_constant_per_s": {"rev-vdW-DF2": [-13.6, -9.2, -6.1], "r²SCAN+rVV10": [-14.2, -9.7, -6.6], "optB88-vdW": [-13.6, -9.2, -6.1], "RPBE": [-17.8, -12.6, -8.9], "range": [4.2, 3.4, 2.8], "range_without_RPBE": [0.6, 0.5, 0.5]}}}, "in_rev-vdW-DF2": {"apart": {"Mo(CH3NCH2)(N(CH3)2)3*": "Mo to 7 Mo; C to 2 Mo; H to 1 Mo; N to 1 Mo (×3); C to 1 Mo (×2)", "Mo(N(CH3)2)3*": "Mo to 7 Mo; N to 1 Mo (×3)", "CH3NCH2*": "C to 2 Mo; N to 2 Mo"}, "along_the_path": {"before": {"eV_against_the_top_on_the_structures_mesh": -0.04, "parting_Mo1–N5_Å": 2.35, "bonded": "Mo to 7 Mo; C to 2 Mo; H to 1 Mo; N to 1 Mo (×3); C to 1 Mo (×2)"}, "top": {"eV_against_the_top_on_the_structures_mesh": 0.0, "parting_Mo1–N5_Å": 2.69, "bonded": "Mo to 7 Mo; C to 2 Mo; H to 1 Mo; N to 1 Mo (×3); C to 1 Mo"}, "after": {"eV_against_the_top_on_the_structures_mesh": -2.28, "parting_Mo1–N5_Å": 5.94, "bonded": "Mo to 7 Mo; C to 2 Mo; N to 2 Mo; N to 1 Mo (×3)"}}, "at_the_top": {"bonds_to_the_slab_Å": {"Mo1–Mo(s)": [2.75, 2.81, 2.9, 3.0, 3.2, 3.28, 3.4], "C2–Mo(s)": [2.29, 2.3], "H4–Mo(s)": [2.09], "N5–Mo(s)": [2.07], "N23–Mo(s)": [2.16], "C28–Mo(s)": [2.58], "N32–Mo(s)": [2.08]}, "own_bonds_Å": {"C2–H4": 1.15, "C2–N5": 1.45, "N5–C6": 1.47, "Mo1–N14": 2.04, "C10–N14": 1.45, "N14–C15": 1.45, "Mo1–N23": 2.3, "C19–N23": 1.48, "N23–C24": 1.47, "Mo1–N32": 2.28, "C28–N32": 1.47, "N32–C33": 1.46}, "bader_charge_e": -1.27, "bader_charges_e": {"Mo1": 1.05, "C2": -0.08, "N5": -1.07, "C6": 0.3, "C10": 0.34, "N14": -1.02, "C15": 0.33, "C19": 0.26, "N23": -1.08, "C24": 0.32, "C28": 0.26, "N32": -1.07, "C33": 0.33}, "work_function_eV": {"clean": 4.27, "with_it": 3.54}, "d_band_centre_of_the_bonded_atoms_when_clean_eV": -0.16, "largest_move_of_a_slab_atom_Å": 0.26, "wavenumbers_cm-1": "87i 55 68 78 104 113 122 135 142 145 165 173 191 198 204 219 228 237 247 250 265 274 281 287 295 312 322 331 347 353 388 404 407 453 497 505 513 563 594 869 871 880 922 1002 1015 1017 1028 1041 1049 1051 1056 1077 1084 1089 1096 1109 1125 1130 1139 1174 1179 1199 1273 1338 1354 1357 1373 1374 1386 1387 1393 1397 1398 1403 1413 1419 1420 1427 1429 1439 1442 1450 1452 1464 1468 2412 2701 2830 2838 2849 2861 2865 2870 2885 2885 2902 2922 2926 2929 2931 2937 2940 2941 2947 2997 3009 3022 3104", "structure_Å": "Mo1 0.00 0.00 1.41; C2 0.53 3.52 1.44; H3 -0.27 3.71 2.19; H4 1.25 4.41 1.53; N5 1.31 2.33 1.69; C6 2.17 2.47 2.88; H7 3.01 1.77 2.84; H8 1.62 2.30 3.82; H9 2.60 3.49 2.90; C10 0.36 -0.30 4.46; H11 0.68 -1.19 5.04; H12 0.63 0.58 5.08; H13 -0.73 -0.32 4.36; N14 1.01 -0.24 3.16; C15 2.42 -0.59 3.29; H16 2.55 -1.66 3.55; H17 2.96 -0.42 2.35; H18 2.91 -0.01 4.10; C19 -3.12 0.56 2.74; H20 -3.80 1.40 2.98; H21 -3.06 -0.10 3.62; H22 -3.58 -0.01 1.91; N23 -1.78 1.09 2.36; C24 -1.47 2.08 3.40; H25 -0.40 2.30 3.42; H26 -2.04 3.02 3.25; H27 -1.74 1.68 4.39; C28 0.24 -2.95 2.63; H29 0.57 -2.59 3.62; H30 1.18 -3.00 2.02; H31 -0.16 -3.98 2.73; N32 -0.75 -2.07 1.99; C33 -2.08 -2.41 2.49; H34 -2.84 -1.87 1.89; H35 -2.21 -2.13 3.55; H36 -2.26 -3.49 2.38; Mo(s) 0.06 0.14 -1.49; Mo(s) -2.14 -1.10 -0.70; Mo(s) -0.01 2.72 -0.63; Mo(s) 2.28 -1.14 -0.65; Mo(s) -2.15 1.39 0.25; Mo(s) 0.07 -2.42 0.12; Mo(s) 2.29 1.44 0.11; Mo(s) 0.10 5.28 0.01"}}, "notes": ["Whatever has over nine atoms other than H is in a wider cell than the rest. Each energy is taken against its own cell's clean slab.", "In RPBE the top lies below the reactants or the products, so the barrier is only the rise to the higher of those."], "run_times": ["a search for a fragment's poses with the learned potential PET-MAD (144 atoms): 2,312 s on 16 vCPUs (Intel Xeon).", "a search for a step's saddles with the learned potential PET-MAD (144 atoms): 3,256 s on 16 vCPUs (Intel Xeon).", "rev-vdW-DF2 search for a saddle and its ends in our DFT code, with the learned potential PET-MAD choosing the steps, 2 runs (144 atoms): 1,965 to 8,914 s each on 16 vCPUs (AMD EPYC, Intel Xeon).", "rev-vdW-DF2 relaxation of a slab in our DFT code (108 atoms): 110 s on 16 vCPUs (AMD EPYC).", "rev-vdW-DF2 single point on a slab in our DFT code, with a search for lower electronic states, 3 runs (108 to 144 atoms): 54 to 1,583 s each on 16 vCPUs (AMD EPYC, Intel Xeon).", "r²SCAN+rVV10 single point on a slab in our DFT code, with a search for lower electronic states, 2 runs (108 to 144 atoms): 330 to 563 s each on 16 vCPUs (Intel Xeon).", "optB88-vdW single point on a slab in our DFT code, with a search for lower electronic states, 2 runs (108 to 144 atoms): 64 to 141 s each on 16 vCPUs (AMD EPYC, Intel Xeon).", "RPBE single point on a slab in our DFT code, with a search for lower electronic states, 2 runs (108 to 144 atoms): 70 to 133 s each on 16 vCPUs (AMD EPYC, Intel Xeon).", "searches for saddles and their ends with a learned potential, and not DFT (144 atoms): 57 s on one shared H100.", "rev-vdW-DF2 force constants of an adsorbate by finite differences in our DFT code, 6 runs (144 atoms): 1,088 to 3,609 s each on 16 vCPUs (AMD EPYC, Intel Xeon)."]}